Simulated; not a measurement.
{"formula": "RhGeSbO6", "space_group": "P-31c", "property": "Mössbauer parameters", "of": {"nucleus": "121Sb"}, "method": {"name": "r²SCAN", "program": "dft", "known_error": "In our tests its isomer shifts missed 16 measured ones by 0.5 mm/s on average, and its quadrupole couplings missed 83 measured ones of various elements, three of them Sb's, by 10% in the median."}, "notes": ["The parameters are for atoms at rest. Velocities are for the γ ray of 37.13 keV. The coupling is eQVzz, for the ground level's tabulated quadrupole moment Q of −543 mb (Stone, IAEA, INDC(NDS)-0833, 2021).", "The isomer shift is against InSb, from the density at the nucleus by a straight line that is fitted to the measured shifts of 16 sites. In our tests that line put InSb itself at +0.47 mm/s, and not at zero. How well it ranks similar crystals hasn't been tested.", "Spin–orbit coupling is left out, which can move the gradients at and beside Sb. In our tests it moved some heavy elements' by next to nothing, and Bi's in Bi₂Se₃ by over half.", "The remaining notes are on the crystal's structure and ground state.", "In our tests on compounds of Rh, Ir, Pd, Pt or Au with oxygen or a halogen, the gap in r²SCAN was typically 30 to 50% narrower than HSE06's, which may itself be too wide."], "structure": {"cell": {"a": 5.024, "c": 8.596}, "sites": [["Rh", "2b", 0, 0, 0], ["Ge", "2c", "1/3", "2/3", 0.25], ["Sb", "2d", "2/3", "1/3", 0.25], ["O", "12i", 0.0133, 0.3553, 0.1297]], "relaxed_in": "r²SCAN", "starting_structure": "a calculated one from the Alexandria database"}, "values": {"sites": {"Sb": {"isomer_shift_mm_per_s": 7.61, "quadrupole_coupling_mm_per_s": -2.76, "Vzz_1e21_V_per_m2": 6.29, "asymmetry": 0, "Vzz_axis": "along c"}}}, "ground_state": {"method": "r²SCAN", "program": "dft", "energy_above_hull_meV_per_atom": 93, "magnetic_order": "none"}, "notes_on_the_results": {"notes": ["By Löwdin's projections, Sb's valence shell holds 1.00 s and 1.74 p electrons, of which the p orbital along the axis of Vzz holds 0.58 electrons, and the two across it 0.58 each on average. These counts move charge from anions to cations, so they compare only between sites with like neighbours, and to about 0.03 electron. In our tests an imbalance of under 0.2 electron followed the gradient poorly. In a few test crystals an s electron was worth about −19 mm/s of shift, and a p electron +1."]}, "run_times": {"this_property": ["r²SCAN single point with electric field gradients (18 atoms, 320 k-points): 14 s on 4 vCPUs (AMD EPYC).", "r²SCAN single point (18 atoms, 320 k-points): 20 s on 4 vCPUs (AMD EPYC).", "Together these used 2.3 vCPU-minutes."]}}